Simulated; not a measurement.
{"formula": "Sc2Te3", "space_group": "R-3", "property": "spin–orbit splittings at the band edges", "method": {"name": "r²SCAN with spin–orbit coupling", "program": "dft", "known_error": "In our tests on 11 semiconductors with no atom heavier than tellurium, r²SCAN's split-off energies were typically 5% under the measured ones (in Carrier and Wei, arXiv:cond-mat/0403409), while its gaps are usually too narrow, and its spin splittings have had only one test against measurement (Sakano et al., arXiv:1205.3005)."}, "notes": ["The bands, and so the gap, were made self-consistent with spin–orbit coupling, with no atom moved.", "The crystal has an inversion, which with time reversal keeps every level twofold, so no band's spins are split.", "Coordinates of k are in the reciprocal axes of the conventional cell.", "The remaining notes are on the crystal's structure and ground state.", "The ground state's two gaps alone don't show whether spin–orbit coupling has inverted the bands.", "Without spin–orbit coupling, a narrow gap in r²SCAN+rVV10 of a compound of Sb, Te, Hg or Tl can be too wide as well as too narrow.", "With spin–orbit coupling a gap in r²SCAN+rVV10 is usually too narrow, unless the bands are inverted, so it needn't be nearer the real one than the gap without."], "caution": "Some of these results are doubtful; see the notes after them.", "values": {"r²SCAN_gap_without_the_coupling_eV": 0.52, "r²SCAN_gap_with_the_coupling_eV": 0.21, "valence_top_at": "Γ", "conduction_bottom_at": "near k = (0.65, −0.31, 0.15)", "valence_split_off_energy_eV": 0.96, "valence_spin_splitting_meV": 0, "valence_spin_splitting_coefficient_α_eV_Å": 0, "conduction_spin_splitting_meV": 0, "conduction_spin_splitting_coefficient_α_eV_Å": 0}, "structure": {"cell": {"a": 7.14, "c": 20.356}, "sites": [["Sc", "3a", 0, 0, 0], ["Sc", "3b", 0, 0, 0.5], ["Sc", "6c", 0, 0, 0.1719], ["Te", "18f", -0.0012, 0.3382, 0.2501]], "relaxed_in": "r²SCAN+rVV10", "starting_structure": "a calculated one from the Open Quantum Materials Database"}, "ground_state": {"method": "r²SCAN+rVV10", "program": "dft", "energy_above_hull_meV_per_atom": 0, "magnetic_order": "none"}, "notes_on_the_results": {"notes": ["In so narrow a gap the coupling may have inverted the bands, which this calculation doesn't check.", "Without the coupling, the valence edge at Γ has three levels within 68 meV. With it, the second pair of levels there lies 44 meV lower than the first, and the third 988 meV lower. That fits one threefold level which the crystal field has split, with a split-off energy of 965 meV, though the levels' orbitals weren't examined.", "Without the coupling, the conduction edge isn't a threefold level that lies clear of the other bands, so it gets no split-off energy."]}, "run_times": {"this_property": ["r²SCAN single point, 2 runs (10 atoms): 6 s (50 k-points) and 11 s (162 k-points) on 4 vCPUs (AMD EPYC).", "r²SCAN single point with band energies (10 atoms, 98 k-points, bands at 89 k-points): 10 s on 16 vCPUs (AMD EPYC).", "r²SCAN single point with band energies, 2 runs (10 atoms, 98 k-points): 10 s (bands at 31 k-points) and 11 s (bands at 19 k-points) on 4 vCPUs (AMD EPYC).", "r²SCAN+SOC single point with band energies (10 atoms, 4×4×4 k-mesh, with a search for the band edges over many further k-points): 14 s on 16 vCPUs (AMD EPYC).", "Together these used 8.9 vCPU-minutes."]}}